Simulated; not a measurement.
{"formula": "AgMg2GaS4", "space_group": "I-42m", "property": "point defect", "of": {"defect": "Mg vacancy"}, "method": {"name": "r²SCAN supercell at one k-point, searched from several starting structures in PBEsol, corrected for its size, and set against HSE06's band edges", "program": "VASP 6.6.1, with our DFT code for the band edges and the permittivity, and pydefect 0.10.1 for the correction", "known_error": "This sort of defect wasn't checked systematically, but donors' levels deeper than 0.1 eV were 0.4 eV from measured ones on average, and anion vacancies' 0.6 eV, and localised holes were up to 0.8 eV too deep; formation energies were 0.5 eV off for Schottky and Frenkel pairs, nearly all in halides, and a like calculation of neutral oxygen vacancies was 0.8 eV off."}, "notes": ["At a charge of 0 or above, the vacancy's holes can bond the anions around it in many ways. So further starting structures brought those anions together, or moved one towards the empty site. The most promising new structures, if any, were also relaxed in r²SCAN, and count where it finds them clearly lower. A still lower one isn't ruled out.", "The remaining notes are on the crystal's structure and ground state.", "r²SCAN puts Cu's and Ag's filled d levels too high, so such a compound's gap is typically 0.6 to 1.1 eV too narrow, and can close."], "structure": {"cell": {"a": 5.737, "c": 10.749}, "sites": [["Ag", "2a", 0, 0, 0], ["Mg", "4d", 0, 0.5, 0.25], ["Ga", "2b", 0, 0, 0.5], ["S", "8i", 0.2285, 0.2285, 0.3763]], "relaxed_in": "r²SCAN", "starting_structure": "a calculated one from the Alexandria database"}, "values": {"host_band_gap_eV": 3.27, "stable_charges": null, "transition_levels": [{"charges": "+2/0", "above_valence_band_eV": null, "below_conduction_band_eV": null}, {"charges": "0/-1", "above_valence_band_eV": null, "below_conduction_band_eV": null}, {"charges": "-1/-2", "above_valence_band_eV": 1.58, "below_conduction_band_eV": 1.69, "kind": "hole localised at the defect"}], "formation_energy_with_fermi_level_at_valence_band_top_eV": {"+4": 2.12, "+3": 1.67, "+2": 1.46, "+1": null, "0": null, "-1": null, "-2": 4.85}, "formation_energy_with_fermi_level_in_mid_gap_eV": null, "growth_for_these_energies": {"favours_the_defect": "most", "chemical_potentials_from_elements_at_0_K_eV": {"Mg": -3.35}, "in_equilibrium_with": ["the phases into which the crystal would decompose, in its place", "elemental S", "solid MgS from the Materials Project"]}, "opposite_growth": {"chemical_potentials_from_elements_at_0_K_eV": {"Mg": -2.51}, "in_equilibrium_with": ["the phases into which the crystal would decompose, in its place", "elemental Ag", "solid AgGaS₂ from the Materials Project", "solid MgGa₂S₄ from the Materials Project"], "adds_to_formation_energy_eV": 0.84}, "unpaired_electrons": {"+2": 0, "0": 2, "-1": null, "-2": 0}}, "ground_state": {"method": "r²SCAN", "program": "our DFT code", "energy_above_hull_meV_per_atom": 12, "magnetic_order": "none"}, "notes_on_the_results": {"notes": ["Charges from +4 to −2 were calculated, in a supercell of 48 atoms whose images lie 10.5 Å apart. There, at one mean-value k-point, away from Γ, VASP relaxed 27 defect structures with PBEsol, and then, with r²SCAN, the best at each charge that the defect held. A relaxation stops, often at its first step in the second functional, once it is predicted to gain under 4 meV more in the first or 8 meV in the second, and that gain is counted. One that runs out of steps may have up to 50 meV left. The size correction (after Kumagai and Oba) uses a static permittivity of 7.3.", "Aligned by the mean electrostatic potential, HSE06's valence-band top lies 0.54 eV below r²SCAN's, and its conduction-band bottom 0.13 eV above r²SCAN's, whose gap is 2.60 eV with the supercell's settings. Unless it is said below, a deep level stays put while those edges move, so its depth changes by that edge's shift.", "The level (0/−1) isn't settled, since if the localised hole comes out too deep, it comes out too near the valence band. At the level (−1/−2) the hole is localised on and around one S (one with 1 Ag, 1 Ga and 1 Mg neighbours). Its energy is taken from the orbital that it empties, in the distorted cell with that orbital filled, since r²SCAN would spread it out, and moves with the valence-band top from r²SCAN to HSE06.", "At a charge of −2, its 4 nearest S (at first 2.45 Å away) move about 0.05 Å inwards. At a charge of 0, with two unpaired electrons and 71% of the atoms' spin on four S and four Ag, its 4 nearest S (at first 2.45 Å away) move about 0.05 Å inwards. At a charge of +2, one S atom nearby moves 2.4 Å, into the empty site, and then has 2 S at 2.11 Å. At a charge of −1 the defect has the localised hole. 36% of its orbital is on one S, with 31% on one Ag and 12% on another S nearby. The first S's bond to Ga, of 2.21 Å, lengthens by 0.07 Å, its bond to Mg, of 2.39 Å, lengthens by 0.08 Å, and its bond to Ag, of 2.51 Å, shortens by 0.06 Å. The S moves 0.18 Å relative to those neighbours.", "At a charge of +4 it or the atoms near it can rearrange, but the best such structure that was found seems to miss being stable by 0.66 eV (which isn't settled) where it comes nearest: one S atom nearby moves 2.0 Å, into the empty site, and then has 2 S at 1.99 to 2.11 Å, while one other S atom moves 2.0 Å towards the site, and 4 atoms have between them formed 3 S–S bonds of 1.99 to 2.12 Å.", "These energies put the crystal 12 meV per atom above its competing phases of other formulas, which is within the functional's error, so it is taken as level with them, which narrows the chemical potentials' range or fixes them.", "This method gives each carrier all of its band edge's move from r²SCAN to HSE06, or none of it, though a carrier may really take a part. Carriers that several atoms near the defect share are given none, which may leave the calculated state too low at a charge of +3, +1 and 0. So the energy at a charge of 0 turns on that, and isn't settled. That leaves the list of stable charges and the levels (+2/0) and (0/−1) unsettled.", "With the Fermi level at the valence-band top, Ga on Mg's site and a distant vacancy of Ga together seem to cost less, so there this vacancy may turn into such a pair. With the Fermi level at the conduction-band bottom, Ag on Mg's site and a distant vacancy of Ag together seem to cost less, so there this vacancy may turn into such a pair. By this method a hole also traps itself in the perfect crystal, by perhaps 0.17 eV, so no more than the rest of its depth binds it to the defect.", "These numbers aren't settled, and are only for information. The charges that came out stable are +2, 0, −1 and −2. With the Fermi level at the valence-band top, the formation energy came out at 2.43 eV at a charge of 0.", "With the Fermi level near enough to the conduction-band bottom its energy is below zero, so it would form until it had pushed the Fermi level back.", "At a charge of +3, where it isn't stable, the last carriers may be the band's own, which only so small a cell holds near the defect. The size correction reaches 3.1 eV, so the energy at a charge of +4 and +3 is less sure. Each charge's spin was chosen at a k-point that splits degenerate levels, and in PBEsol unless another came close there, so a higher one may be the true one. Only the nearest neighbours are listed, so longer bonds may be left out. HSE06 often makes so wide a gap too narrow, by a few tenths of an eV or, in the widest, by over 2 eV, so levels may lie further from one edge or both than is given, and one just inside the true gap may be missed. The edges' error also passes into the formation energies of charged states, and of those with a shallow or localised carrier.", "Separate calculations, on this crystal or similar ones, suggest that, at a charge of +1 or −1, the vacancy may have a lower structure than this search found, in which an atom of another element has left its own site for the empty one. So the values that this is estimated to change most aren't given, and others may be off by some tenths of an eV. The other values and notes are for the structures that were found, which may persist behind a barrier that wasn't calculated."]}, "run_times": {"this_property": ["Our DFT code, r²SCAN single point (8 atoms, 75 k-points): 8 s on 4 vCPUs (Intel Xeon Platinum 8488C).", "Our DFT code, HSE06 single point with band energies (8 atoms, 75 k-points, bands at 1 k-point): 30 s on 16 vCPUs (AMD EPYC).", "Our DFT code, r²SCAN single point with band energies (8 atoms, 5×5×5 k-mesh, bands at 4 k-points): 5 s on 4 vCPUs (Intel Xeon 6975P-C).", "Our DFT code, r²SCAN DFPT Γ-point phonons, permittivity and Born charges with their ground state (8 atoms, 5×5×5 k-mesh, further k-points of its own for the field's response): 43 s on 4 vCPUs (AMD EPYC 9R45).", "pydefect, finite-size charge corrections, 34 runs: 2 to 5 s each on 4 vCPUs, summing to 85 s.", "Its runs, timed or not, include those on the perfect crystal, and any on an element, but not those behind its hull of competing phases."]}}